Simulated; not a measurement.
{"formula": "SrCN2", "space_group": "R-3m", "property": "point defect", "of": {"defect": "P on N's site"}, "method": {"name": "r²SCAN supercell at one k-point, searched from several starting structures in PBEsol, relaxed in VASP, given its energies by single points in our DFT code, corrected for its size, and set against HSE06's band edges", "program": "VASP 6.6.1 for the supercells' structures, with our DFT code for their energies, our DFT code for the band edges and the permittivity, and pydefect 0.10.1 for the correction", "known_error": "This sort of defect wasn't checked systematically, but donors' levels deeper than 0.1 eV were 0.4 eV from measured ones on average, and anion vacancies' 0.6 eV, and localised holes were up to 0.8 eV too deep; formation energies were 0.5 eV off for Schottky and Frenkel pairs, nearly all in halides, and a like calculation of neutral oxygen vacancies was 0.8 eV off. All those tests but the oxygen vacancies' had VASP's energies for the supercells, and not our DFT code's. The cells weren't relaxed again in our DFT code, which would usually change the energies only slightly. A capture's relaxation and emission peak are more sensitive to that."}, "notes": ["Charges from +4 to −2 were calculated, in a supercell of 48 atoms whose images lie 9.7 Å apart. There, at one mean-value k-point, away from Γ, VASP relaxed 17 defect structures with PBEsol, and then, with r²SCAN, the best at each charge that the defect held. A relaxation stops, often at its first step in the second functional, once it is predicted to gain under 4 meV more in the first or 8 meV in the second, and that gain is counted. One that runs out of steps may have up to 50 meV left. The size correction (after Kumagai and Oba) uses a static permittivity of 6.2 to 9.5 by axis.", "N₂ is taken as no richer than at 1000 K and 1 bar, and all else is at 0 K.", "An electron that might trap itself beside it wasn't sought. Only the nearest neighbours are listed, so longer bonds may be left out. HSE06 often makes so wide a gap too narrow, by a few tenths of an eV or, in the widest, by over 2 eV, so levels may lie further from one edge or both than is given, and one just inside the true gap may be missed. The edges' error also passes into the formation energies of charged states, and of those with a shallow or localised carrier.", "The remaining notes are on the crystal's structure and ground state.", "The gap in r²SCAN is typically 20 to 30% too narrow, by our tests."], "caution": "Some of these results are doubtful; see the notes after them.", "values": {"host_band_gap_eV": 4.38, "stable_charges": [1, 0], "transition_levels": [{"charges": "+1/0", "above_valence_band_eV": 1.03, "below_conduction_band_eV": 3.35, "kind": "hole localised at the defect"}], "formation_energy_with_fermi_level_at_valence_band_top_eV": {"+1": 0.77, "0": 1.8, "-1": 6.3, "-2": 10.8}, "formation_energy_with_fermi_level_in_mid_gap_eV": 1.8, "growth_for_these_energies": {"favours_the_defect": "most", "chemical_potentials_from_elements_at_0_K_eV": {"P": -0.79, "N": -1.1}, "in_equilibrium_with": ["elemental C", "solid SrP from the Materials Project", "solid Sr₃P₃N₇ from OQMD"]}, "unpaired_electrons": {"+1": 1, "0": 0}, "capture_of_a_carrier": {"charge_before": 1, "captures": "electron", "zero_phonon_line_eV": 3.35, "relaxation_energy_eV": 0.78, "mean_phonon_energy_meV": 72, "huang_rhys_factor": null, "classical_barrier_to_nonradiative_capture_eV": 2.11, "emission_peak_if_radiative_eV": 2.57, "emission_width_at_300_K_eV": 0.6}}, "structure": {"cell": {"a": 3.973, "c": 15.095}, "sites": [["Sr", "3a", 0, 0, 0], ["C", "3b", 0, 0, 0.5], ["N", "6c", 0, 0, 0.4185]], "relaxed_in": "r²SCAN", "starting_structure": "a measured one from the Crystallography Open Database"}, "ground_state": {"method": "r²SCAN", "program": "our DFT code", "energy_above_hull_meV_per_atom": 0, "magnetic_order": "none"}, "notes_on_the_results": {"notes": ["Aligned by the mean electrostatic potential, HSE06's valence-band top lies 0.50 eV below r²SCAN's, and its conduction-band bottom 0.33 eV above r²SCAN's, whose gap is 3.55 eV with the supercell's settings. Unless it is said below, a deep level stays put while those edges move, so its depth changes by that edge's shift.", "The formation energies and levels are from single points in our DFT code with r²SCAN, at the same k-point, on the structures that VASP relaxed: the perfect cell's and the defect's at charges of +2, +1, 0, −1 and −2, and also as the trapped hole distorts it. The elements' energies are our DFT code's too, as the chemical potentials are. The structures, the spins, the orbitals that decide which states count and the relaxation that follows a capture are VASP's. So are r²SCAN's own gap and band edges above, and the energy by which the perfect crystal traps a carrier, which therefore compares only roughly with the energies here.", "At the level (+1/0) the hole is localised on and around one P (one with 1 C and 3 Sr neighbours). Its energy is taken from the orbital that it empties, in the distorted cell with that orbital filled, since r²SCAN would spread it out, and moves with the valence-band top from r²SCAN to HSE06. No negative state was found to be stable in the gap (though the crossing (0/−1) lies only 0.13 eV inside the conduction band).", "At a charge of 0, it has 1 C at 1.62 Å, where N had 1 C at 1.23 Å. At a charge of +1 the defect has the localised hole. 56% of its orbital is on one P, with 24% on one N nearby. The P's bond to C, of 1.62 Å, lengthens by 0.02 Å, and its 3 bonds to Sr, of 2.94 Å, lengthen by between 0.07 and 0.13 Å.", "At a charge of −2 it or the atoms near it can rearrange, but the best such structure that was found misses being stable by 0.24 eV where it comes nearest: it has 1 C at 1.79 Å, where N had 1 C at 1.23 Å, and lies 0.6 Å off the site, and one C atom has moved 0.9 Å away from the defect's site.", "At a charge of +1 the defect can capture an electron from the conduction-band bottom, which frees 3.35 eV. The atoms then move, by 3.5 amu^½ Å in mass-weighted distance, and give 0.78 eV to phonons, so the emission peaks at 2.57 eV. Of that relaxation, 0.42 eV is the correction for the cell's size, mostly for the ions' polarisation beyond it. The motion and its forces are only those within the cell. By the forces that set off that motion, the phonons' mean energy is 72 meV, and so the Huang–Rhys factor is 11. That makes the band 0.56 eV wide at half its height in the cold, and 0.60 eV at 300 K. The two states' parabolas cross 2.1 eV up, which is the classical barrier to capture without light. Any error in HSE06's gap passes into these energies. Stiff modes rule the phonons' mean energy, and far softer ones the atoms' motion, so that Huang–Rhys factor can't be trusted. In our tests in GaN, this method's emission peaks were 0.15 to 0.9 eV too low.", "By this method a hole also traps itself in the perfect crystal, by 0.33 eV, so no more than the rest of its depth binds it to the defect.", "Another form of this crystal is 1 meV per atom lower, so this one may be unstable to a distortion that this supercell can't hold."]}, "run_times": {"this_property": ["Our DFT code, r²SCAN single point, 8 runs: from 4 s (4 atoms, 196 k-points) to 1.8 min (48 atoms, 1 k-point, spin-polarised, charged cell) on 4 vCPUs, summing to 6.7 min.", "Our DFT code, HSE06 single point with band energies (4 atoms, 108 k-points, bands at 2 k-points): 7 s on 16 vCPUs (AMD EPYC).", "Our DFT code, r²SCAN single point with band energies, 2 runs (4 atoms, 320 k-points): 6 s (bands at 4 k-points) and 14 s (bands at 22 k-points) on 4 vCPUs.", "Our DFT code, r²SCAN DFPT Γ-point phonons, permittivity and Born charges with their ground state (4 atoms, 196 k-points, further k-points of its own for the field's response): 16 s on 4 vCPUs (AMD EPYC).", "pydefect, finite-size charge corrections, 27 runs: 2 to 6 s each on 4 vCPUs, summing to 80 s.", "Its runs, timed or not, include those on the perfect crystal, and any on an element, but not those behind its hull of competing phases."]}}